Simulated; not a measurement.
{"formula": "Ag3SbS4", "space_group": "I-42m", "property": "dielectric response", "method": {"name": "r²SCAN perturbation theory, at 0 K", "program": "dft"}, "notes": ["In our tests on crystals that have gaps under 1.5 eV and no Pb or Bi, the electronic permittivity was up to 40% off.", "The indices and the reflectance, at normal incidence, hold well below the gap and above the vibrations, and the polarisability is by Clausius and Mossotti's relation. A single permittivity is a mean over directions, and the single index and the reflectance follow from the mean electronic permittivity. The principal indices are listed lowest first, and the birefringence is their spread.", "Tensors have x along a and y in the plane of a and b, and a Born tensor is that of the atom at its site's listed position, with a row for each direction of the field. An element's sites are numbered in the structure's order.", "The listed frequencies are harmonic, at Γ and transverse, with each degenerate set given once. Stability away from Γ wasn't calculated.", "The static permittivity is for a cell that keeps its shape, so it leaves out any part from a piezoelectric strain.", "The values leave out spin–orbit coupling.", "The remaining notes are on the crystal's structure and ground state.", "r²SCAN puts Cu's and Ag's filled d levels too high, so such a compound's gap is typically 0.6 to 1.1 eV too narrow, and can close."], "caution": "Some of these results are doubtful; see the notes after them.", "structure": {"cell": {"a": 5.813, "c": 11.484}, "sites": [["Ag", "2a", 0, 0, 0], ["Ag", "4d", 0, 0.5, 0.25], ["Sb", "2b", 0, 0, 0.5], ["S", "8i", 0.2356, 0.2356, 0.3796]], "relaxed_in": "r²SCAN", "starting_structure": "a calculated one from the Open Quantum Materials Database"}, "values": {"static_permittivity": 11.3, "electronic_permittivity": 8.63, "ionic_permittivity": 2.71, "refractive_index": 2.94, "principal_refractive_indices": [2.924, 2.924, 2.966], "birefringence": 0.042, "reflectance_below_the_gap": 0.242, "electronic_polarisability_Å3_per_formula_unit": 33.3, "static_permittivity_tensor": [[11.6, 0, 0], [0, 11.6, 0], [0, 0, 10.9]], "electronic_permittivity_tensor": [[8.55, 0, 0], [0, 8.55, 0], [0, 0, 8.8]], "born_charges_e": [{"site": "Ag1", "mean": 1.16, "tensor": [[1.33, 0, 0], [0, 1.33, 0], [0, 0, 0.82]]}, {"site": "Ag2", "mean": 1.19, "tensor": [[1.18, -0.23, 0], [0.23, 1.18, 0], [0, 0, 1.21]]}, {"site": "Sb", "mean": 3.21, "tensor": [[3.2, 0, 0], [0, 3.2, 0], [0, 0, 3.22]]}, {"site": "S", "mean": -1.69, "tensor": [[-1.72, -0.58, 0.52], [-0.58, -1.72, 0.52], [0.54, 0.54, -1.62]]}], "infrared_active_frequencies_cm-1": [16, 55, 57, 106, 116, 197, 201, 211, 334, 338], "permittivity_that_each_adds": [0.02, 0.01, 0.27, 0.45, 0.17, 0.23, 0.71, 0.03, 0.55, 0.29], "other_optical_frequencies_cm-1": [41, 222, 232, 254, 323], "highest_polar_longitudinal_frequency_cm-1": 355}, "ground_state": {"method": "r²SCAN", "program": "dft", "energy_above_hull_meV_per_atom": 14, "magnetic_order": "none"}, "notes_on_the_results": {"notes": ["The k-mesh may be coarse for the vibrations. It wasn't refined further, since a small error in their forces would change the static permittivity by under 4%.", "The least direct gap is only 0.50 eV in r²SCAN, whose gaps are usually too narrow, so the electronic permittivity and the figures that follow from it may be too large. In our tests r²SCAN's ε∞ was 7% above measurement in GaAs, but 29% in Cu₂O, whose band edge has d states.", "Of the 2.71 that the ions add to the mean permittivity, 0.71 comes from the vibration at 201 cm⁻¹ (kinetic energy 81% S and 10% Ag), 0.55 from that at 334 cm⁻¹ (78% S and 22% Sb) and 0.45 from that at 106 cm⁻¹ (60% Ag, 28% Sb and 12% S). The lowest vibration that adds 0.1 or more is at 57 cm⁻¹ (75% Ag and 19% Sb), and adds 0.27. The polar vibrations' mean frequency, weighted by what each adds and taken over inverse squares, is 126 cm⁻¹. That leaves out those under 57 cm⁻¹, which together add only 0.03.", "The lowest optical vibration's kinetic energy is 86% Ag and 13% S, and the highest one's 77% S and 23% Sb.", "The lowest frequency is too near zero to tell whether the crystal would distort, since for such a vibration a real one under 20 cm⁻¹ can't be told from an imaginary one."], "on_the_method": {"known_error": "In our tests against measurements, in r²SCAN, electronic permittivities over 5, in transition metals' compounds, were typically 16% too high (12 crystals), and static ones under 20 in those compounds were 13% off (10, mostly measured at room temperature)."}}, "run_times": {"this_property": ["r²SCAN DFPT Γ-point phonons, permittivity and Born charges with their ground state (8 atoms, 200 k-points, further k-points of its own for the field's response): 49 s on 16 vCPUs (AMD EPYC)."]}}